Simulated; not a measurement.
{"formula": "Na2Ag3Cd", "space_group": "R-3m", "property": "Bader charges", "method": {"name": "r²SCAN, with Bader's analysis of the density", "program": "our DFT code", "known_error": "In our tests on over 100 crystals, our DFT code's and VASP's mean charges of an element differed by 0.01 e in the median, and by about 0.3 e at most, in perchlorates, where our DFT code's match a calculation with all the electrons."}, "notes": ["A Bader charge is not an oxidation state: in a salt it's usually smaller, and in an alloy it also counts how the atoms share the space.", "Our own script averages the atoms' charges, and gives any maximum of the density on a bond between two like atoms of a non-metal or metalloid to those atoms.", "Electrons between the atoms, as in an electride, count as an atom's unless the density has a maximum there."], "values": {"mean_charges_e": {"Na": 0.79, "Ag": -0.48, "Cd": -0.13}, "mean_basin_volumes_Å3": {"Na": 10.3, "Ag": 27.2, "Cd": 26.6}}, "structure": {"cell": {"a": 5.681, "c": 13.826}, "sites": [["Na", "6c", 0, 0, 0.3772], ["Ag", "9d", 0.5, 0, 0.5], ["Cd", "3a", 0, 0, 0]], "relaxed_in": "r²SCAN", "starting_structure": "a calculated one from the Alexandria database"}, "ground_state": {"method": "r²SCAN", "program": "our DFT code", "energy_above_hull_meV_per_atom": 0, "magnetic_order": "none"}, "notes_on_the_results": {"notes": ["The remaining notes are on the crystal's structure and ground state.", "The crystal's relaxation began in space group C2/m with 6 atoms in the primitive cell, and ended within 0.03 Å of the higher symmetry of space group R-3m."]}, "run_times": {"this_property": ["Our DFT code, r²SCAN single point with Bader charges (6 atoms, 700 k-points): 45 s on 4 vCPUs (Intel Xeon)."]}}